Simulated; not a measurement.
{"step": "(MeCp)* → cyclo[C(CH2)CHCHCHCH]* + H*", "abbreviations": {"MeCp": "methylcyclopentadienyl, C6H7"}, "face": "Rh(100)", "about": "Part of a network of reactions for the thermal atomic layer deposition of Rh on itself. The slab was cut from the crystal at rev-vdW-DF2's lattice (a = 3.811 Å), and is 7.6 Å thick, with its lowest 60% of atoms held. In rev-vdW-DF2 its surface energy is 14% above that of the lowest face that was tried, (111). In rev-vdW-DF2's tests of this slab with Cl, CO and an adatom, a finer k-mesh than the energies' moved an energy of adsorption by up to 0.01 eV (0.6%), a wider cell (where the site was the same) by 0.007 eV (0.4%), and more held layers by 0.02 eV (1.1%), where the percentages are of those energies' mean size.", "method": "Plane-wave PAW DFT in our DFT code. rev-vdW-DF2 made the structures and vibrations, from starts that learned potentials proposed, and r²SCAN+rVV10, optB88-vdW and RPBE are single points on those structures. optB88-vdW is close kin to rev-vdW-DF2, so their agreement shows little, and RPBE has no dispersion, so it binds large fragments too weakly. A star marks what is adsorbed. Each fragment is alone in its cell on a clean face, where a film that grows is crowded and rough. Energies are electronic, with no zero-point energy unless they say so. The slab is Rh80, with its lowest 48 atoms held, in a cell of 1.16 nm² by 25 Å, with a dipole correction. Its k-mesh is 2×2 shifted for structures and 3×3 for energies, which are extrapolated from a Gaussian smearing of 0.2 eV. Each energy had a search for lower electronic states. rev-vdW-DF2's also tested for a magnet, and the other methods have spin only where it found one. Wavenumbers are with the slab held still, so by the reduced mass the stretch of a bond to one of its atoms is too low, by up to about half where that atom is much the lighter. Reactants and products are each at their lowest found, and apart, from runs that aren't among those timed here. Atoms count as bonded within 1.22 times the sum of their covalent radii plus 0.1 Å, and hollows of different stacking aren't told apart.", "search": "The learned potential PET-MAD began 18 scans and 40 guesses with the bonds half made, and refined the lowest, which it also tried at 24 other places. Another learned potential climbed from 32 copies of the lowest tops. DFT tried 2 of the lowest paths, and a lower one may exist. Moves between sites and conformers are taken to be faster than the step. One calculator jumped between all these structures, which is the likely cause of any warning on its trajectory's energy.", "known_errors": ["Against 15 barriers of small molecules on Ru, Rh, Ir and NiAl, derived from measurements (three are those of functionals that match molecular beams, one of them RPBE), the mean absolute error was 0.41 eV (46% of the mean size) in rev-vdW-DF2, 0.50 (55%) in r²SCAN+rVV10, 0.35 (39%) in optB88-vdW and 0.16 (18%) in RPBE. On average rev-vdW-DF2 put the 7 from the gas 0.56 eV (77%) too low, the 5 splittings on the surface 0.29 eV (31%) too low and the 3 recombinations 0.28 eV (22%) too high. In rev-vdW-DF2, 29 differences between them of over 0.2 eV (0.87 on average) were 58% off, and 86% had the right sign. So rev-vdW-DF2 missed our pass mark (0.2 eV and 25%, with differences under 50% off and 85% right in sign). RPBE met it. Trends between faces are barely tested. No measured case had a halogen, a precursor or a large ligand, or was on Mo or a silicide.", "A random 162 steps were searched again on PET-MAD alone, about three times as hard and from another seed. In rev-vdW-DF2 its top was over 0.1 eV lower (about 14% of a typical barrier) in 24, and that much higher in 11. Only 10 of the lower ones were converged saddles that lead to the products, and those were at most 0.5 eV lower.", "As a test of the program alone, VASP made r²SCAN+rVV10 single points on the same structures for 1099 steps of smaller fragments without spin. Its barriers differed from our DFT code's by a mean 0.004 eV (0.6% of their mean size), and by at most 0.03."], "outcome": "The top is a saddle that was converged on DFT's forces, with a negative curvature along its mode. DFT relaxations from its two sides gave the structures before and after it. Those could stop at 0.05 eV/Å, so either may be a shelf and no true minimum.", "top_above_the_reactants_eV": {"rev-vdW-DF2": 0.34, "r²SCAN+rVV10": 0.3, "optB88-vdW": 0.41, "RPBE": 0.46, "range": "0.16 eV, 42% of their mean size (0.11 eV without RPBE)"}, "reaction_energy_eV": {"rev-vdW-DF2": -0.33, "r²SCAN+rVV10": -0.43, "optB88-vdW": -0.29, "RPBE": -0.19, "range": "0.24 eV, 77% of their mean size (0.14 eV without RPBE)", "signs": "agree"}, "rates": {"about": "By transition-state theory, at kT/h over the highest in free energy of the top and the two sides, with no tunnelling, diffusion or count of equivalent paths. Where two fragments meet, a constant is per site, and is to be multiplied by both coverages. The adsorbate's atoms vibrate harmonically on a rigid slab, with imaginary modes and those under 50 cm⁻¹ raised to that, which understates the entropy of what is loosely bound.", "°C": [200, 300, 400], "forward": {"rev-vdW-DF2_zero_point_change_to_the_top_eV": -0.13, "rev-vdW-DF2_prefactor_over_the_top_at_300_°C_per_s": "1.8e+12", "log10_rate_constant_per_s": {"rev-vdW-DF2": [10.0, 10.4, 10.7], "r²SCAN+rVV10": [10.4, 10.7, 11.0], "optB88-vdW": [9.2, 9.8, 10.2], "RPBE": [8.7, 9.4, 9.8], "range": [1.7, 1.3, 1.2], "range_without_RPBE": [1.2, 0.9, 0.8]}}, "backward": {"rev-vdW-DF2_zero_point_change_to_the_top_eV": -0.01, "rev-vdW-DF2_prefactor_over_the_top_at_300_°C_per_s": "6.0e+12", "log10_rate_constant_per_s": {"rev-vdW-DF2": [5.7, 7.0, 7.9], "r²SCAN+rVV10": [5.1, 6.5, 7.4], "optB88-vdW": [5.4, 6.7, 7.6], "RPBE": [6.0, 7.2, 8.0], "range": [0.9, 0.7, 0.6], "range_without_RPBE": [0.6, 0.5, 0.5]}}}, "in_rev-vdW-DF2": {"apart": {"(MeCp)*": "C to 1 Rh (×4); C to 2 Rh", "cyclo[C(CH2)CHCHCHCH]*": "C to 1 Rh (×6)", "H*": "H to 2 Rh"}, "along_the_path": {"before": {"eV_against_the_top_on_the_structures_mesh": -0.29, "parting_C1–H4_Å": 1.1, "bonded": "C to 1 Rh (×5)"}, "top": {"eV_against_the_top_on_the_structures_mesh": 0.0, "parting_C1–H4_Å": 1.42, "bonded": "C to 1 Rh (×6); H to 1 Rh"}, "after": {"eV_against_the_top_on_the_structures_mesh": -0.48, "parting_C1–H4_Å": 2.54, "bonded": "C to 1 Rh (×6); H to 3 Rh"}}, "at_the_top": {"bonds_to_the_slab_Å": {"C1–Rh(s)": [2.23], "H4–Rh(s)": [1.73], "C5–Rh(s)": [2.17], "C6–Rh(s)": [2.13], "C8–Rh(s)": [2.23], "C10–Rh(s)": [2.2], "C12–Rh(s)": [2.13]}, "own_bonds_Å": {"C1–C5": 1.45, "C5–C6": 1.48, "C6–C8": 1.47, "C8–C10": 1.44, "C5–C12": 1.48, "C10–C12": 1.47}, "bader_charge_e": -0.14, "bader_charges_e": {"C1": -0.07, "C5": -0.06, "C6": -0.09, "C8": -0.09, "C10": -0.09, "C12": -0.09}, "work_function_eV": {"clean": 5.37, "with_it": 4.4}, "d_band_centre_of_the_bonded_atoms_when_clean_eV": -1.69, "largest_move_of_a_slab_atom_Å": 0.2, "wavenumbers_cm-1": "675i 95 113 118 302 317 324 369 386 459 579 589 691 754 762 765 796 862 867 889 961 963 1029 1031 1092 1176 1196 1248 1306 1330 1361 1419 1562 2990 3011 3021 3072 3089 3102", "structure_Å": "C1 0.00 0.00 2.41; H2 -0.97 -0.31 2.81; H3 0.43 0.85 2.95; H4 -0.39 0.87 1.36; C5 0.94 -1.05 2.06; C6 0.65 -2.50 2.06; H7 -0.23 -2.88 2.61; C8 1.94 -3.18 2.15; H9 2.04 -4.21 2.51; C10 3.00 -2.21 2.15; H11 4.00 -2.39 2.54; C12 2.41 -0.87 2.06; H13 2.85 -0.03 2.62; Rh(s) 0.12 -0.30 0.20; Rh(s) 0.14 -3.02 0.06; Rh(s) 2.87 -3.04 0.12; Rh(s) 2.86 -0.32 0.06"}}, "run_times": ["a search for a fragment's poses with the learned potential PET-MAD (93 atoms): 862 s on 16 vCPUs (Intel Xeon).", "a search for a step's saddles with the learned potential PET-MAD (93 atoms): 703 s on 16 vCPUs (AMD EPYC).", "rev-vdW-DF2 search for a saddle and its ends in our DFT code, with the learned potential PET-MAD choosing the steps (93 atoms): 1,358 s on 16 vCPUs (Intel Xeon).", "rev-vdW-DF2 relaxation of a slab in our DFT code (80 atoms): 67 s on 16 vCPUs (Intel Xeon).", "rev-vdW-DF2 single point on a slab in our DFT code, with a search for lower electronic states, 3 runs (80 to 93 atoms): 36 to 804 s each on 16 vCPUs (AMD EPYC, Intel Xeon).", "r²SCAN+rVV10 single point on a slab in our DFT code, with a search for lower electronic states, 2 runs (80 to 93 atoms): 157 to 232 s each on 16 vCPUs (AMD EPYC).", "optB88-vdW single point on a slab in our DFT code, with a search for lower electronic states, 2 runs (80 to 93 atoms): 63 to 129 s each on 16 vCPUs (AMD EPYC, Intel Xeon).", "RPBE single point on a slab in our DFT code, with a search for lower electronic states, 2 runs (80 to 93 atoms): 67 to 153 s each on 16 vCPUs (AMD EPYC, Intel Xeon).", "searches for saddles and their ends with a learned potential, and not DFT (93 atoms): 12 s on one shared H100.", "rev-vdW-DF2 force constants of an adsorbate by finite differences in our DFT code, 3 runs (93 atoms): 539 to 1,071 s each on 16 vCPUs (AMD EPYC, Intel Xeon)."]}